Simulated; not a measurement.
{"formula": "SrYF5", "space_group": "C2/c", "property": "elastic stiffness", "method": {"name": "r²SCAN, from the stresses under strains of about 1% with the atoms relaxed, at 0 K", "program": "dft", "known_error": "In our tests of r²SCAN on semiconductors and insulators without moments, the bulk modulus was typically 6% from the measured one (167 crystals), and the shear modulus 4%, mostly too high (57)."}, "notes": ["The constants are the independent ones, in Voigt's notation, with x along a and y in the plane of a and b.", "The first three moduli are a polycrystal's, as Hill's means of Reuss's and Voigt's bounds, and they give the sound speeds and the Debye temperature. The hydrostatic bulk modulus is a single crystal's, in the limit of zero pressure. The minimum conductivity is Cahill's estimate of what vibrations alone would carry in the same solid fully disordered, at high temperature, and isn't the crystal's.", "An elastically stable crystal can still have unstable vibrations.", "The remaining notes are on the crystal's structure and ground state.", "The gap of a halide in r²SCAN is typically 25 to 35% too narrow, by our tests."], "caution": "Some of these results are doubtful; see the notes after them.", "structure": {"cell": {"a": 4.289, "b": 15.66, "c": 5.673, "beta": 93.2}, "sites": [["Sr", "4e", 0, 0.1766, 0.25], ["Y", "4e", 0, 0.4239, 0.25], ["F", "4e", 0, 0.8757, 0.25], ["F", "8f", 0.0081, 0.3106, 0.0007], ["F", "8f", 0.2354, 0.4617, 0.6028]], "relaxed_in": "r²SCAN", "starting_structure": "a calculated one, made by putting other elements into a structure from the Materials Project or the Crystallography Open Database and relaxing it with the learned potential PET-OMat"}, "values": {"bulk_modulus_GPa": 83.3, "shear_modulus_GPa": 32.1, "young_modulus_GPa": 85.4, "poisson_ratio": 0.33, "elastically_stable": true, "elastic_constants_GPa": {"C11": 153, "C12": 51.2, "C13": 68.0, "C22": 150, "C23": 55.0, "C33": 113, "C44": 29.6, "C55": 56.7, "C66": 22.0, "C15": 13.8, "C25": 11.7, "C35": 10.2, "C46": 14.6}, "density_g_per_cm3": 4.74, "hydrostatic_bulk_modulus_GPa": 81.5, "bulk_modulus_bounds_GPa": [81.5, 85.0], "shear_modulus_bounds_GPa": [26.4, 37.8], "universal_anisotropy_index": 2.2, "bulk_over_shear_modulus": 2.59, "young_moduli_along_x_y_z_GPa": [109, 120, 75.1], "linear_compressibilities_along_x_y_z_per_TPa": [3.1, 3.85, 5.33], "longitudinal_sound_speed_km_per_s": 5.16, "transverse_sound_speed_km_per_s": 2.6, "mean_sound_speed_km_per_s": 2.92, "debye_temperature_K": 364, "minimum_lattice_thermal_conductivity_W_per_m_K": 1.0}, "ground_state": {"method": "r²SCAN", "program": "dft", "energy_above_hull_meV_per_atom": 16, "magnetic_order": "none"}, "notes_on_the_results": {"notes": ["The crystal is so anisotropic that its polycrystal's shear modulus, and what follows from that, is only a rough guide."]}, "run_times": {"this_property": ["r²SCAN relaxation in a fixed cell for the elastic constants, 9 runs (14 atoms, 108 k-points): from 12 s to 19 s (both of those: 5 steps) on 16 vCPUs (AMD EPYC), summing to 2.3 min."]}}